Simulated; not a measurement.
{"formula": "Pd3S2", "space_group": "R32", "property": "plasma frequency and Fermi velocity", "method": {"name": "r²SCAN", "program": "The DFT code and BoltzTraP2 26.3.1", "known_error": "In our tests on 28 metals, its plasma frequencies missed the measured ones by 13% in the median and were mostly too high, most of all in the magnets Fe and FeSn, at 1.7 and 2.6 times the measured."}, "notes": ["BoltzTraP2 interpolated the bands from 290 irreducible k-points. The sums over the Fermi surface are at 300 K, without spin–orbit coupling. The plasma frequency is Drude's, unscreened. All electrons are taken to have one mean free path λ, which isn't calculated. Correlations that make electrons heavier are left out."], "structure": {"cell": {"a": 6.17, "c": 7.815}, "sites": [["Pd", "9d", 0.7422, 0, 0], ["S", "6c", 0, 0, 0.2409]], "relaxed_in": "r²SCAN", "starting_structure": "a calculated one from the Alexandria database"}, "values": {"plasma_frequency_eV": 3.21, "rms_fermi_velocity_1e5_m_per_s": 4.37, "resistivity_times_mean_free_path_1e-16_ohm_m2": 22.2, "lowest_plasma_frequency_eV": 3.14, "highest_plasma_frequency_eV": 3.33, "resistivity_times_mean_free_path_along_best_axis_1e-16_ohm_m2": 21.4, "resistivity_times_mean_free_path_along_worst_axis_1e-16_ohm_m2": 22.6}, "ground_state": {"method": "r²SCAN", "program": "dft", "energy_above_hull_meV_per_atom": 114, "magnetic_order": "none"}, "notes_on_the_results": {"notes": ["The plasma frequency is 3.14 eV in the ab plane and 3.33 along c, with a root mean square of 3.21. On their own k-mesh, these sums have 0.35 states per eV and atom at the Fermi level.", "The resistivity times λ is 22.6 × 10⁻¹⁶ Ω m² in the ab plane and 21.4 along c, with a harmonic mean of 22.2."]}, "run_times": {"this_property": ["r²SCAN single point with band energies, 3 runs (5 atoms, 9×9×9 k-mesh): from 19 s (bands at 98 k-points) to 25 s (bands at 320 k-points) on 4 vCPUs (AMD EPYC), summing to 64 s.", "BoltzTraP2, band interpolation and Boltzmann transport, 2 runs (5 atoms, 4 bands): 3 s (98 irreducible k-points) and 4 s (290 irreducible k-points) on 4 vCPUs (AMD EPYC).", "Together these used 4.7 vCPU-minutes."]}}